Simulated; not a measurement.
{"formula": "CuF3", "space_group": "R-3c", "property": "Bader charges", "method": {"name": "r²SCAN, with Bader's analysis of the density", "program": "our DFT code", "known_error": "In our tests on over 100 crystals, our DFT code's and VASP's mean charges of an element differed by 0.01 e in the median, and by about 0.3 e at most, in perchlorates, where our DFT code's match a calculation with all the electrons."}, "notes": ["A Bader charge is not an oxidation state: in a salt it's usually smaller, and in an alloy it also counts how the atoms share the space.", "Our own script averages the atoms' charges, and gives any maximum of the density on a bond between two like atoms of a non-metal or metalloid to those atoms.", "The remaining notes are on the crystal's structure and ground state.", "r²SCAN can choose the wrong magnetic order, or give one to a crystal that really has none."], "caution": "The crystal's structure or ground state is in some doubt; see the notes after the results.", "values": {"mean_charges_e": {"Cu": 1.79, "F": -0.6}, "mean_basin_volumes_Å3": {"Cu": 6.9, "F": 12.5}}, "structure": {"cell": {"a": 4.855, "c": 13.008}, "sites": [["Cu", "6b", 0, 0, 0], ["F", "18e", 0.3713, 0, 0.25]], "relaxed_in": "r²SCAN", "starting_structure": "a calculated one, made by putting other elements into a structure from the Materials Project or the Crystallography Open Database and relaxing it with the learned potential PET-OMat"}, "ground_state": {"method": "r²SCAN", "program": "our DFT code", "energy_above_hull_meV_per_atom": 0, "magnetic_order": "antiferromagnetic"}, "notes_on_the_results": {"notes": ["The remaining notes are on the crystal's structure and ground state.", "Without a U, the gap in r²SCAN of a compound with moments on an open d shell can be several times too narrow."]}, "run_times": {"this_property": ["Our DFT code, r²SCAN single point with Bader charges (8 atoms, 432 k-points, spin-polarised): 26 s on 4 vCPUs (AMD EPYC)."]}}